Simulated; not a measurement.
{"formula": "CaWO4", "space_group": "I4_1/a", "property": "quasiparticle band gap", "method": {"name": "G₀W₀ from r²SCAN, without phonons or spin–orbit coupling, but for the values that name the coupling", "program": "dft", "known_error": "In our tests on 47 oxides of early transition metals, G₀W₀ from r²SCAN was nearly always too wide: by 0.3 eV on average against ten band gaps, and by 1.2 against 37 edges of absorption. With Ti, V or Cr that is probably partly because our basis is incomplete."}, "notes": ["For the gap with spin–orbit coupling, each band edge is moved as the coupling moves it in r²SCAN.", "Excitons absorb light below this gap: by some tens of meV in a covalent semiconductor, by up to several tenths of an eV in an oxide, and by 1 to 4 eV where molecular ions or separate groups, such as NO₂⁻ or VO₄³⁻, hold them.", "The DFT code gives the quasiparticle levels, and our own scripts extrapolate them in plane waves and k-points and interpolate them onto a denser mesh of k-points.", "Coordinates of k are in the reciprocal axes of the conventional cell."], "values": {"band_gap_eV": 6.57, "gap_type": "direct, or nearly so", "valence_top_at": "Γ", "conduction_bottom_at": "Γ", "least_direct_gap_eV": 6.57, "numerical_error_eV": 0.07, "quasiparticle_weight_at_valence_top": 0.77, "quasiparticle_weight_at_conduction_bottom": 0.81, "gap_between_the_same_states_in_r²SCAN_eV": 4.6, "gap_between_the_same_states_with_bare_exchange_eV": 14.9, "band_gap_with_spin_orbit_eV": 6.53, "least_direct_gap_with_spin_orbit_eV": 6.53}, "structure": {"origin_choice": 2, "cell": {"a": 5.243, "c": 11.342}, "sites": [["Ca", "4a", 0, 0.25, 0.125], ["W", "4b", 0, 0.25, 0.625], ["O", "16f", 0.1533, 0.0086, 0.711]], "relaxed_in": "r²SCAN", "starting_structure": "a measured one from the Crystallography Open Database"}, "ground_state": {"method": "r²SCAN", "program": "dft", "energy_above_hull_meV_per_atom": 0, "band_gap_eV": 4.6, "band_gap_with_spin_orbit_eV": 4.56, "magnetic_order": "none"}, "notes_on_the_results": {"notes": ["Other k-points, in another valley or along a flat band, lie so near an edge in energy that whether the gap is direct is too close to tell. Taken at face value, the valence band is 0.02 eV lower at a point near k = (0, 0, 0.5) than at Γ, and the conduction band is 0.05 eV higher at a point near k = (0, 0, 0.5) than at Γ.", "On 32 k-points, with the screening and the empty bands cut off at 100 eV, G₀W₀'s gap is an unconverged 6.43 eV. Extrapolating the mesh, from 16 and 32 points, changes that by 0.00 eV. Extrapolating the basis, by runs with harder PAW files and cutoffs of up to 260 eV on a coarser mesh, and by a remainder that is fitted to higher cutoffs in small cells, changes it by +0.14 eV. The numerical error is about ±0.07 eV, mostly from the basis.", "The remaining notes are on the crystal's structure and ground state.", "An estimate puts this formula's other structure higher. It rests on a stored DFT result in the DFT code's r²SCAN+rVV10, shifted by a fit to the scale of the DFT code's r²SCAN. Only the shift depends on a structure that a learned potential relaxed."]}, "run_times": {"this_property": ["G₀W₀@r²SCAN quasiparticle energies with their ground state, 4 runs (12 atoms): from 22 s (16 k-points, 402 bands, 100 eV screening cutoff) to 62 s (32 k-points, 402 bands, 100 eV screening cutoff) on 4 vCPUs (Intel Xeon), summing to 2.8 min.", "G₀W₀@r²SCAN quasiparticle energies with their ground state, 2 runs (12 atoms, 16 k-points): 20 s (812 bands, 165 eV screening cutoff) and 64 s (1,546 bands, 260 eV screening cutoff) on 16 vCPUs (Intel Xeon).", "r²SCAN single point with band energies (12 atoms, 75 k-points, bands at 5 k-points): 6 s on 4 vCPUs (Intel Xeon).", "r²SCAN+SOC single point with band energies (12 atoms, 75 k-points, with a search for the band edges over many further k-points): 39 s on 16 vCPUs (Intel Xeon).", "Together these used 44 vCPU-minutes."]}}